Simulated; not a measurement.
{"series": "on bare Ir(111): MCl₄ dissociates at its bond to Cl", "what_changes": "the central atom M", "about": "These values are gathered from the members' own records, and the series may have further members that aren't given here. A pair of members is compared in the methods that have both. The methods disagree on it if two put it in opposite orders, each by more than any stated margin, and it's otherwise too close to tell if one is within that margin. Signs are counted likewise. A percentage is null where the mean size is within the margin. Agreement between methods doesn't show that they're right.", "quantities": [{"quantity": "the barrier from the lowest earlier minimum on the surface to the saddle, in eV", "methods_and_checks": ["Plane-wave PAW DFT on slabs in the DFT code, with no zero-point terms. A learned potential proposed the structures, r²SCAN+rVV10 converged them, and any other method is a single point on those. This sort of step missed our check against measurements. Against 10 barriers from the gas to the dissociation of H₂, CH₄ and NH₃ on elemental metals, derived from experiments, r²SCAN+rVV10 was off by 0.34 eV on average (55% of their mean size), and too low in 9. Of 24 differences over 0.3 eV between those cases, r²SCAN+rVV10 had the right sign in 24, and was off by 0.26 eV (35%) on average. Most of the references are for a rigid face, where ours relaxes. That of H₂ on Ru is on the way in from the gas, where ours is a later saddle. No precursor was checked. RPBE has no dispersion term, so can put a state that dispersion binds, as it does a large adsorbed molecule, far too high. The methods' agreement is therefore also counted without it."], "members": [{"member": "Hf", "note": "Its own record lists a doubt. Its saddle is very loose, or another motion's.", "r²SCAN+rVV10": 0.49, "rev-vdW-DF2": 0.46, "RPBE": 0.47}, {"member": "Si", "r²SCAN+rVV10": 0.01, "rev-vdW-DF2": 0.01, "RPBE": 0.01}, {"member": "Ti", "note": "Its own record lists a doubt.", "r²SCAN+rVV10": 0.33, "rev-vdW-DF2": 0.33, "RPBE": 0.34}], "agreement": {"margin": 0.03, "all methods but RPBE": {"on_each_member's_sign": {"agree": 2, "disagree": 0, "too_close_to_tell": 1}, "on_each_pair's_order": {"agree": 3, "disagree": 0}}, "all methods": {"on_each_member's_sign": {"agree": 2, "disagree": 0, "too_close_to_tell": 1}, "on_each_pair's_order": {"agree": 3, "disagree": 0}}, "rev-vdW-DF2 against r²SCAN+rVV10": {"on_each_member's_sign": {"agree": 2, "disagree": 0, "too_close_to_tell": 1}, "on_each_pair's_order": {"agree": 3, "disagree": 0}, "mean_difference": -0.01, "mean_absolute_difference_as_percent_of_the_mean_size": 3.6, "mean_absolute_difference_in_changes_between_members_as_percent_of_their_mean_size": 6.2}, "RPBE against r²SCAN+rVV10": {"on_each_member's_sign": {"agree": 2, "disagree": 0, "too_close_to_tell": 1}, "on_each_pair's_order": {"agree": 3, "disagree": 0}, "mean_difference": -0.00333, "mean_absolute_difference_as_percent_of_the_mean_size": 3.6, "mean_absolute_difference_in_changes_between_members_as_percent_of_their_mean_size": 6.3}}}, {"quantity": "the largest rise on the whole way from the reactants to the products, any desorption included, in eV", "methods_and_checks": ["Plane-wave PAW DFT on slabs in the DFT code, with no zero-point terms. A learned potential proposed the structures, r²SCAN+rVV10 converged them, and any other method is a single point on those. This sort of step missed our check against measurements. Against 10 barriers from the gas to the dissociation of H₂, CH₄ and NH₃ on elemental metals, derived from experiments, r²SCAN+rVV10 was off by 0.34 eV on average (55% of their mean size), and too low in 9. Of 24 differences over 0.3 eV between those cases, r²SCAN+rVV10 had the right sign in 24, and was off by 0.26 eV (35%) on average. Most of the references are for a rigid face, where ours relaxes. That of H₂ on Ru is on the way in from the gas, where ours is a later saddle. No precursor was checked. RPBE has no dispersion term, so can put a state that dispersion binds, as it does a large adsorbed molecule, far too high. The methods' agreement is therefore also counted without it."], "members": [{"member": "Hf", "note": "Its own record lists a doubt. Its saddle is very loose, or another motion's.", "r²SCAN+rVV10": 0.49, "rev-vdW-DF2": 0.46, "RPBE": 0.56}, {"member": "Si", "r²SCAN+rVV10": 0.01, "rev-vdW-DF2": 0.01, "RPBE": 0.8}, {"member": "Ti", "note": "Its own record lists a doubt.", "r²SCAN+rVV10": 0.33, "rev-vdW-DF2": 0.33, "RPBE": 0.34}], "agreement": {"margin": 0.03, "all methods but RPBE": {"on_each_member's_sign": {"agree": 2, "disagree": 0, "too_close_to_tell": 1}, "on_each_pair's_order": {"agree": 3, "disagree": 0}}, "all methods": {"on_each_member's_sign": {"agree": 2, "disagree": 0, "too_close_to_tell": 1}, "on_each_pair's_order": {"agree": 1, "disagree": 2}}, "rev-vdW-DF2 against r²SCAN+rVV10": {"on_each_member's_sign": {"agree": 2, "disagree": 0, "too_close_to_tell": 1}, "on_each_pair's_order": {"agree": 3, "disagree": 0}, "mean_difference": -0.01, "mean_absolute_difference_as_percent_of_the_mean_size": 3.6, "mean_absolute_difference_in_changes_between_members_as_percent_of_their_mean_size": 6.2}, "RPBE against r²SCAN+rVV10": {"on_each_member's_sign": {"agree": 2, "disagree": 0, "too_close_to_tell": 1}, "on_each_pair's_order": {"agree": 1, "disagree": 2}, "mean_difference": 0.29, "mean_absolute_difference_as_percent_of_the_mean_size": 104.8, "mean_absolute_difference_in_changes_between_members_as_percent_of_their_mean_size": 162.5}}}, {"quantity": "the saddle's energy from the gas, in eV", "methods_and_checks": ["Plane-wave PAW DFT on slabs in the DFT code, with no zero-point terms. A learned potential proposed the structures, r²SCAN+rVV10 converged them, and any other method is a single point on those. This sort of step missed our check against measurements. Against 10 barriers from the gas to the dissociation of H₂, CH₄ and NH₃ on elemental metals, derived from experiments, r²SCAN+rVV10 was off by 0.34 eV on average (55% of their mean size), and too low in 9. Of 24 differences over 0.3 eV between those cases, r²SCAN+rVV10 had the right sign in 24, and was off by 0.26 eV (35%) on average. Most of the references are for a rigid face, where ours relaxes. That of H₂ on Ru is on the way in from the gas, where ours is a later saddle. No precursor was checked. RPBE has no dispersion term, so can put a state that dispersion binds, as it does a large adsorbed molecule, far too high. The methods' agreement is therefore also counted without it."], "members": [{"member": "Hf", "note": "Its own record lists a doubt. Its saddle is very loose, or another motion's.", "r²SCAN+rVV10": -1.8, "rev-vdW-DF2": -1.28, "RPBE": 0.56}, {"member": "Si", "r²SCAN+rVV10": -1.07, "rev-vdW-DF2": -0.83, "RPBE": 0.8}, {"member": "Ti", "note": "Its own record lists a doubt.", "r²SCAN+rVV10": -2.03, "rev-vdW-DF2": -1.49, "RPBE": 0.31}], "agreement": {"margin": 0.03, "all methods but RPBE": {"on_each_member's_sign": {"agree": 3, "disagree": 0}, "on_each_pair's_order": {"agree": 3, "disagree": 0}}, "all methods": {"on_each_member's_sign": {"agree": 0, "disagree": 3}, "on_each_pair's_order": {"agree": 3, "disagree": 0}}, "rev-vdW-DF2 against r²SCAN+rVV10": {"on_each_member's_sign": {"agree": 3, "disagree": 0}, "on_each_pair's_order": {"agree": 3, "disagree": 0}, "mean_difference": 0.433, "mean_absolute_difference_as_percent_of_the_mean_size": 26.5, "mean_absolute_difference_in_changes_between_members_as_percent_of_their_mean_size": 31.2}, "RPBE against r²SCAN+rVV10": {"on_each_member's_sign": {"agree": 0, "disagree": 3}, "on_each_pair's_order": {"agree": 3, "disagree": 0}, "mean_difference": 2.19, "mean_absolute_difference_as_percent_of_the_mean_size": 134.1, "mean_absolute_difference_in_changes_between_members_as_percent_of_their_mean_size": 51.0}}}, {"quantity": "the adsorption energy, in eV", "methods_and_checks": ["Plane-wave PAW DFT on slabs in the DFT code, with no zero-point terms. A learned potential proposed the structures, r²SCAN+rVV10 converged them, and any other method is a single point on those. This sort of step missed our check against measurements. Against 10 barriers from the gas to the dissociation of H₂, CH₄ and NH₃ on elemental metals, derived from experiments, r²SCAN+rVV10 was off by 0.34 eV on average (55% of their mean size), and too low in 9. Of 24 differences over 0.3 eV between those cases, r²SCAN+rVV10 had the right sign in 24, and was off by 0.26 eV (35%) on average. Most of the references are for a rigid face, where ours relaxes. That of H₂ on Ru is on the way in from the gas, where ours is a later saddle. No precursor was checked. RPBE has no dispersion term, so can put a state that dispersion binds, as it does a large adsorbed molecule, far too high. The methods' agreement is therefore also counted without it."], "members": [{"member": "Hf", "note": "Its own record lists a doubt.", "r²SCAN+rVV10": -2.29, "rev-vdW-DF2": -1.74, "RPBE": 0.09}, {"member": "Si", "r²SCAN+rVV10": -1.07, "rev-vdW-DF2": -0.84, "RPBE": 0.79}, {"member": "Ti", "note": "Its own record lists a doubt.", "r²SCAN+rVV10": -2.37, "rev-vdW-DF2": -1.81, "RPBE": -0.03}], "agreement": {"margin": 0.03, "all methods but RPBE": {"on_each_member's_sign": {"agree": 3, "disagree": 0}, "on_each_pair's_order": {"agree": 3, "disagree": 0}}, "all methods": {"on_each_member's_sign": {"agree": 0, "disagree": 2, "too_close_to_tell": 1}, "on_each_pair's_order": {"agree": 3, "disagree": 0}}, "rev-vdW-DF2 against r²SCAN+rVV10": {"on_each_member's_sign": {"agree": 3, "disagree": 0}, "on_each_pair's_order": {"agree": 3, "disagree": 0}, "mean_difference": 0.447, "mean_absolute_difference_as_percent_of_the_mean_size": 23.4, "mean_absolute_difference_in_changes_between_members_as_percent_of_their_mean_size": 25.4}, "RPBE against r²SCAN+rVV10": {"on_each_member's_sign": {"agree": 0, "disagree": 2, "too_close_to_tell": 1}, "on_each_pair's_order": {"agree": 3, "disagree": 0}, "mean_difference": 2.19, "mean_absolute_difference_as_percent_of_the_mean_size": 114.8, "mean_absolute_difference_in_changes_between_members_as_percent_of_their_mean_size": 40.0}}}, {"quantity": "the reaction energy, in eV", "methods_and_checks": ["Plane-wave PAW DFT on slabs in the DFT code, with no zero-point terms. A learned potential proposed the structures, r²SCAN+rVV10 converged them, and any other method is a single point on those. This sort of step missed our check against measurements. Against 10 barriers from the gas to the dissociation of H₂, CH₄ and NH₃ on elemental metals, derived from experiments, r²SCAN+rVV10 was off by 0.34 eV on average (55% of their mean size), and too low in 9. Of 24 differences over 0.3 eV between those cases, r²SCAN+rVV10 had the right sign in 24, and was off by 0.26 eV (35%) on average. Most of the references are for a rigid face, where ours relaxes. That of H₂ on Ru is on the way in from the gas, where ours is a later saddle. No precursor was checked. RPBE has no dispersion term, so can put a state that dispersion binds, as it does a large adsorbed molecule, far too high. The methods' agreement is therefore also counted without it."], "members": [{"member": "Hf", "note": "Its own record lists a doubt.", "r²SCAN+rVV10": -1.95, "rev-vdW-DF2": -1.45, "RPBE": 0.27}, {"member": "Si", "r²SCAN+rVV10": -2.13, "rev-vdW-DF2": -1.72, "RPBE": -0.17}, {"member": "Ti", "note": "Its own record lists a doubt.", "r²SCAN+rVV10": -2.26, "rev-vdW-DF2": -1.67, "RPBE": 0.12}], "agreement": {"margin": 0.03, "all methods but RPBE": {"on_each_member's_sign": {"agree": 3, "disagree": 0}, "on_each_pair's_order": {"agree": 2, "disagree": 1}}, "all methods": {"on_each_member's_sign": {"agree": 1, "disagree": 2}, "on_each_pair's_order": {"agree": 2, "disagree": 1}}, "rev-vdW-DF2 against r²SCAN+rVV10": {"on_each_member's_sign": {"agree": 3, "disagree": 0}, "on_each_pair's_order": {"agree": 2, "disagree": 1}, "mean_difference": 0.5, "mean_absolute_difference_as_percent_of_the_mean_size": 23.7, "mean_absolute_difference_in_changes_between_members_as_percent_of_their_mean_size": 58.1}, "RPBE against r²SCAN+rVV10": {"on_each_member's_sign": {"agree": 1, "disagree": 2}, "on_each_pair's_order": {"agree": 2, "disagree": 1}, "mean_difference": 2.19, "mean_absolute_difference_as_percent_of_the_mean_size": 103.5, "mean_absolute_difference_in_changes_between_members_as_percent_of_their_mean_size": 135.5}}}]}